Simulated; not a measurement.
{"formula": "C10H10AgF6N4PS", "space_group": "P2_12_12", "property": "spin–orbit splittings at the band edges", "method": {"name": "r²SCAN with spin–orbit coupling", "program": "dft", "known_error": "In our tests on 11 semiconductors with no atom heavier than tellurium, r²SCAN's split-off energies were typically 5% under the measured ones (in Carrier and Wei, arXiv:cond-mat/0403409), while its gaps are usually too narrow, and its spin splittings have had only one test against measurement (Sakano et al., arXiv:1205.3005)."}, "notes": ["The bands, and so the gap, were made self-consistent with spin–orbit coupling, with no atom moved.", "Coordinates of k are in the reciprocal axes of the conventional cell.", "The remaining notes are on the crystal's structure and ground state.", "r²SCAN+rVV10 puts Cu's and Ag's filled d levels too high, so such a compound's gap is typically 0.6 to 1.1 eV too narrow, and can close."], "caution": "Some of these results are doubtful; see the notes after them.", "structure": {"cell": {"a": 7.817, "b": 8.846, "c": 9.827}, "sites": [["Ag", "2a", 0, 0, 0.0075], ["C", "4c", 0.0527, 0.2342, 0.2581], ["C", "4c", 0.1363, 0.3464, 0.3293], ["C", "4c", 0.1619, 0.0685, 0.675], ["C", "4c", 0.1827, 0.3097, 0.0628], ["C", "4c", 0.2444, 0.4421, 0.2569], ["P", "2b", 0, 0.5, 0.7258], ["N", "4c", 0.0749, 0.2155, 0.1236], ["N", "4c", 0.2323, 0.9222, 0.8772], ["H", "4c", 0.0346, 0.843, 0.308], ["H", "4c", 0.1045, 0.1449, 0.7493], ["H", "4c", 0.1177, 0.3599, 0.4377], ["H", "4c", 0.2046, 0.2943, 0.9549], ["H", "4c", 0.2488, 0.1333, 0.6103], ["S", "2a", 0, 0, 0.5577], ["F", "4c", 0.058, 0.6186, 0.8417], ["F", "4c", 0.0594, 0.6181, 0.6092], ["F", "4c", 0.1903, 0.4267, 0.7256]], "relaxed_in": "r²SCAN+rVV10", "starting_structure": "a measured one from the Crystallography Open Database"}, "values": {"r²SCAN_gap_without_the_coupling_eV": 2.84, "r²SCAN_gap_with_the_coupling_eV": 2.8, "valence_top_at": "near k = (0.17, 0, 0)", "conduction_bottom_at": "near k = (0.38, 0, 0.5)", "valence_spin_splitting_meV": 35, "valence_spin_splitting_coefficient_α_eV_Å": 0.14, "conduction_spin_splitting_meV": 2}, "ground_state": {"method": "r²SCAN+rVV10", "program": "dft", "energy_above_hull_meV_per_atom": 210, "magnetic_order": "none"}, "notes_on_the_results": {"notes": ["Without the coupling, the valence edge at Γ has three levels within 158 meV. With it, the second pair of levels there lies 110 meV lower than the first, and the third 192 meV lower. The closest fit to one threefold level has a split-off energy of 89 meV. That doesn't count as a value, since without the coupling another level lies only 129 meV beyond them, and may be among those pairs.", "Without the coupling, the conduction edge isn't a threefold level that lies clear of the other bands, so it gets no split-off energy.", "Spins at the valence edge: the band's two branches lie 35 meV apart. The edge lies 0.134 Å⁻¹ from Γ, where time reversal makes them meet, and 8.6 meV higher than the band there. Near Γ they part by 2αk, with a linear coefficient α of 0.14 eV Å across [0 0 1] and next to nothing along it. The spins turn the opposite way to k as k goes round the point, in Dresselhaus's pattern. Their component along any one axis makes up at most 50% of their squared length, with each direction of k weighted by its splitting squared. Rashba's pattern makes up 0% of the spins' squared length, with the same weights.", "Spins at the conduction edge: the band's two branches lie 2.3 meV apart. The edge lies 0.100 Å⁻¹ from the zone-boundary point k = (0.5, 0, 0.5), where time reversal makes them meet, and 17 meV lower than the band there. That is more than the splitting, so the edge has been moved by something else, and no linear coefficient describes it."]}, "run_times": {"this_property": ["r²SCAN single point, 2 runs (66 atoms): 16 s (3×3×3 k-mesh) and 34 s (72 k-points) on 16 vCPUs (AMD EPYC).", "r²SCAN single point with band energies, 3 runs (66 atoms, 3×3×3 k-mesh): from 22 s (bands at 10 k-points) to 43 s (bands at 43 k-points) on 16 vCPUs (AMD EPYC), summing to 95 s.", "r²SCAN+SOC single point with band energies (66 atoms, 3×3×3 k-mesh, with a search for the band edges over many further k-points): 4.1 min on 16 vCPUs (AMD EPYC).", "Together these used 1.7 vCPU-hours."]}}